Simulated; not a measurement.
{"formula": "Ag2HgSnTe2S2", "space_group": "C2", "property": "point defect", "of": {"defect": "F on S's site"}, "method": {"name": "HSE06 supercell at one k-point, with the atoms held where r²SCAN+rVV10 left them after a search in PBEsol, and corrected for its size", "program": "VASP 6.6.1, with our DFT code for the band gap and the permittivities, and pydefect 0.10.1 for the correction"}, "notes": ["Charges from +1 to −1 were calculated, in a supercell of 48 atoms whose images lie 11.4 Å apart. There, at one mean-value k-point, away from Γ, VASP relaxed eleven defect structures with PBEsol, and then, with r²SCAN+rVV10, the best at each charge that the defect held. A relaxation stops, often at its first step in the second functional, once it is predicted to gain under 4 meV more in the first or 8 meV in the second, and that gain is counted. One that runs out of steps may have up to 50 meV left. The size correction (after Kumagai and Oba) uses a static permittivity of 13.5 to 17.2 by axis, from our DFT code's perturbation theory with r²SCAN. That functional gives this crystal a direct gap of only 0.26 eV, so the permittivity is a rough one, from a coarse k-mesh that avoids the points of high symmetry.", "Only the nearest neighbours are listed, so longer bonds may be left out.", "The remaining notes are on the crystal's structure and ground state.", "The ground state's two gaps alone don't show whether spin–orbit coupling has inverted the bands.", "r²SCAN+rVV10 puts Cu's and Ag's filled d levels too high, so such a compound's gap is typically 0.6 to 1.1 eV too narrow, and can close."], "caution": "Some of these results are doubtful; see the notes after them.", "values": {"host_band_gap_eV": 0.65, "stable_charges": [1, 0], "further_charges_may_be_stable": true, "transition_levels": [{"charges": "+1/0", "above_valence_band_eV": null, "below_conduction_band_eV": null}]}, "structure": {"cell": {"a": 13.695, "b": 6.025, "c": 6.037, "beta": 115.1}, "sites": [["Ag", "4c", 0.247, 0, 0.3164], ["Hg", "2a", 0, 0.5451, 0], ["Sn", "2b", 0, 0.0584, 0.5], ["Te", "4c", 0.1405, 0.7852, 0.8666], ["S", "4c", 0.1143, 0.2687, 0.3588]], "relaxed_in": "r²SCAN+rVV10", "starting_structure": "a calculated one from the Open Quantum Materials Database"}, "ground_state": {"method": "r²SCAN+rVV10", "program": "our DFT code", "energy_above_hull_meV_per_atom": 59, "magnetic_order": "none"}, "notes_on_the_results": {"notes": ["VASP then ran HSE06 on four of the defect's structures and on the perfect cell, with the atoms held. Those are the states that were stable in r²SCAN or might become so, and the hybrid hasn't tested any other charge. The valence-band top is the perfect cell's highest level, moved by r²SCAN's step from its k-point to the true top, and the gap of 0.7 eV is HSE06's by our DFT code. These values leave out spin–orbit coupling, which narrows the ground state's gap by 0.07 eV.", "As the Fermi level rises through the gap, the defect's charge goes from +1 to 0. (+1/0) isn't settled: at a charge of 0, not every starting structure settled in the search for a distortion that traps its electron. It isn't known whether the defect can turn negative.", "Counting from the valence-band top, the study from r²SCAN+rVV10's energies, in the same gap, has (+1/0) not settled.", "At a charge of +1, it has 1 Sn at 1.98 Å, where S had 1 Sn at 2.43 Å, 2 Ag at 2.50 to 2.53 Å and 1 Hg at 2.65 Å (of which 2 Ag are now 3.51 to 3.59 Å away and 1 Hg is now 3.34 Å away), and lies 0.7 Å off the site, and 2 Ag atoms have moved 0.7 to 0.8 Å away from the defect's site.", "These further numbers aren't settled. By HSE06's own states, at +1, 0 and −1, (+1/0) lies 0.59 eV inside the conduction band."], "on_the_method": {"known_error": "Twenty donors' levels were 0.13 eV from measured ones on average, but the eight deeper than 0.1 eV were 0.3 off and the worst 1.2."}}, "run_times": {"this_property": ["Our DFT code, r²SCAN single point, 2 runs (8 atoms): 6 s (48 k-points) and 18 s (200 k-points) on 4 vCPUs (AMD EPYC).", "Our DFT code, r²SCAN single point with band energies (8 atoms, 96 k-points, bands at 194 k-points): 19 s on 16 vCPUs (AMD EPYC).", "Our DFT code, r²SCAN single point with band energies, 3 runs (8 atoms, 96 k-points): from 13 s (bands at 6 k-points) to 19 s (bands at 16 k-points) on 4 vCPUs (AMD EPYC), summing to 48 s.", "Our DFT code, HSE06 single point with band energies, 2 runs (8 atoms, 75 k-points): 2.7 min (bands at 5 k-points) and 2.9 min (bands at 2 k-points) on 16 vCPUs.", "Our DFT code, HSE06 single point (8 atoms, 75 k-points): 60 s on 16 vCPUs (AMD EPYC).", "Our DFT code, r²SCAN single point with band energies (8 atoms, 75 k-points, bands at 4 k-points): 10 s on 4 vCPUs (AMD EPYC 9R45).", "Our DFT code, r²SCAN DFPT permittivity and Born charges with their ground state (8 atoms, 48 k-points): 8.1 min on 4 vCPUs (Intel Xeon 6975P-C).", "Our DFT code, r²SCAN DFPT Γ-point phonons with their ground state (8 atoms, 48 k-points): 46 min on 4 vCPUs (AMD EPYC).", "pydefect, finite-size charge corrections, 15 runs: 2 to 4 s each on 4 vCPUs, summing to 39 s.", "Its runs, timed or not, include those on the perfect crystal, and the semilocal search for the defect's structures."]}}